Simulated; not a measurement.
{"material": "amorphous Sc₂O₃ on monolayer MoSe₂", "family": "amorphous insulators on monolayer channels", "design": {"channel": "MoSe2", "host": "Sc", "guest": null, "share": 0.5, "nitrogen": 0}, "what": "one periodic stack of partly crystallised Sc₂O₃ and monolayer MoSe₂, with two interfaces", "formula": "Mo12Sc50H8O79Se24", "method": "A stack is periodic, with one perfect trigonal prismatic sheet of 12 formula units between the two faces of a film of the insulator. The film was melted and quenched alone by the learned potential PET-MAD, with every mass set to 25 u, and four hydrogens on each face, which extra anions balance (two H₂O in an oxide). Restraints kept it within 21 Å, the anions apart, and each hydrogen on an anion near its face. That potential, with D3's dispersion, laid the sheet on the film and set the stack's height. Then r²SCAN+rVV10 relaxed its atoms for up to about eight steps at Γ, and r²SCAN at one other k-point lined up the sheet and the film's middle by the potentials at their atoms. The insulator's edges are medians over 6 cells of the glass alone, which PET-MAD quenched and r²SCAN relaxed. They are from PBE0 with 1/ε∞ of exact exchange, in one snapshot of PET-MAD's zero-point and 300 K vibrations. The sheet is cut from the 2H crystal, as r²SCAN+rVV10 relaxes that. Its edges are the free sheet's in HSE06, each moved as spin–orbit coupling moves r²SCAN's. The code is our DFT code, but for the crystal, the spin–orbit shifts and the glass's ε∞, which are VASP's.", "check_against_measurements": {"summary": "This method failed its check, against 20 barriers for holes by photoemission on MoS₂ and WS₂ of one or more layers. A change of insulator was 1.31 eV off (root mean square), where 0.5 was allowed and predicting no change gives 1.28. The values were 1.0 eV off, and the worst, one each of TiO₂ and ZnO, 2.5 eV. Three changes of channel on silica were 0.95 eV off, against 0.57. Six conduction edges by internal photoemission were from 0.4 eV too low to 1.4 eV too high. These figures are from before hydrogen was tethered to the anions in the melt. The channel's gap, which the barrier for electrons subtracts, is unchecked, as are the density, the permittivity and the bonds.", "properties": {}}, "caveats": ["The barriers rest on the dipoles of the film's faces, which the potential and the assumed amount of hydrogen set, and the standard errors leave that out. The potential feels no long-range field, and nothing keeps a film unpolarised. So a stack's barriers are for the film's middle, between faces whose own can differ by 2 eV. An insulator that is grown on a sheet may meet it quite differently, and its screening of the sheet's gap isn't included.", "A stack has a gap if r²SCAN gives it over 0.3 eV at its one k-point. The others are averaged in, and the mean is unsound if they are the majority.", "By our own rule, a cell is partly crystallised if its cations' strongest Bragg peak is over half a perfect crystal's. Glassy ones have 0.15 to 0.4 of it, and some lie between.", "The hybrid's gaps of these glasses can miss those of real films by about 2 eV either way. Silica's is 9.9 eV against a measured 8.9 (Afanas'ev and Stesmans, 2000).", "The quick quench leaves defects in some films, such as molecules of water, or silicon with under four anions."], "this_stack": {"electron_barrier_ev": 2.253, "hole_barrier_ev": 1.725, "r2scan_gap_at_one_k_point_ev": 1.997}, "mean_of_all_stacks": {"electron_barrier_ev": 2.256, "hole_barrier_ev": 1.722, "percent_with_a_gap": 100.0}, "partly_crystallised": true, "strongest_bragg_peak_of_the_cations": 0.604, "closest_pair_across_without_hydrogen": {"atoms": "Se–O", "angstrom": 3.12}, "hydrogens_on_no_anion": 0, "quench_ps": 15.0, "structure_from_learned_potential": {"lattice_angstrom": [[11.46, 0.0, 0.0], [-5.73, 9.924, 0.0], [0.0, 0.0, 23.122]], "sites_fractional": [["Mo", 0.1355, 0.623, 0.0705], ["Se", 0.8035, 0.2891, 0.9974], ["Se", 0.8015, 0.2896, 0.1415], ["Mo", 0.3012, 0.9548, 0.0701], ["Se", 0.9705, 0.6246, 0.9983], ["Se", 0.9679, 0.6204, 0.1419], ["Mo", 0.1353, 0.1227, 0.0715], ["Se", 0.803, 0.7901, 0.9996], ["Se", 0.8029, 0.7887, 0.1431], ["Mo", 0.3012, 0.4541, 0.0717], ["Se", 0.9671, 0.121, 0.0008], ["Se", 0.969, 0.1238, 0.1431], ["Mo", 0.4691, 0.7905, 0.0718], ["Se", 0.136, 0.4557, 0.9993], ["Se", 0.1345, 0.4554, 0.1414], ["Mo", 0.4679, 0.2888, 0.0687], ["Se", 0.1343, 0.9562, 0.9995], ["Se", 0.1362, 0.9557, 0.1428], ["Mo", 0.6372, 0.6227, 0.0711], ["Se", 0.2997, 0.2885, 0.9989], ["Se", 0.3039, 0.2887, 0.1429], ["Mo", 0.8016, 0.9554, 0.0719], ["Se", 0.4678, 0.6217, 0.002], ["Se", 0.4695, 0.6223, 0.1429], ["Mo", 0.6374, 0.1231, 0.0694], ["Se", 0.3033, 0.7893, 0.999], ["Se", 0.3011, 0.7896, 0.1428], ["Mo", 0.8036, 0.4555, 0.069], ["Se", 0.4684, 0.1217, 0.9977], ["Se", 0.4694, 0.1226, 0.1396], ["Mo", 0.9692, 0.7888, 0.0713], ["Se", 0.6361, 0.4574, 0.9976], ["Se", 0.635, 0.4517, 0.1392], ["Mo", 0.9677, 0.289, 0.0706], ["Se", 0.6358, 0.954, 0.9992], ["Se", 0.6359, 0.9582, 0.1428], ["Sc", 0.3498, 0.2276, 0.3324], ["Sc", 0.1941, 0.7807, 0.5137], ["Sc", 0.0033, 0.4593, 0.4662], ["O", 0.6691, 0.2383, 0.7538], ["O", 0.6659, 0.2733, 0.3845], ["Sc", 0.9593, 0.4891, 0.7872], ["O", 0.2377, 0.7712, 0.3193], ["O", 0.1124, 0.0198, 0.7872], ["O", 0.6859, 0.5556, 0.2589], ["O", 0.6207, 0.2465, 0.587], ["O", 0.0568, 0.8471, 0.5011], ["Sc", 0.2744, 0.1803, 0.8327], ["Sc", 0.8366, 0.2562, 0.3592], ["O", 0.3149, 0.9021, 0.4513], ["Sc", 0.0826, 0.9938, 0.5704], ["Sc", 0.8047, 0.7107, 0.3137], ["Sc", 0.5435, 0.5393, 0.7076], ["Sc", 0.4382, 0.6717, 0.6027], ["Sc", 0.4491, 0.4947, 0.8346], ["O", 0.6134, 0.6202, 0.5785], ["O", 0.7923, 0.505, 0.6058], ["O", 0.4013, 0.1906, 0.7678], ["O", 0.7612, 0.1592, 0.6664], ["O", 0.7801, 0.4199, 0.8445], ["Sc", 0.5739, 0.9703, 0.6647], ["Sc", 0.5873, 0.3246, 0.806], ["O", 0.4712, 0.7192, 0.5154], ["O", 0.7706, 0.6442, 0.4681], ["O", 0.9132, 0.7775, 0.5921], ["O", 0.2831, 0.0935, 0.5215], ["O", 0.186, 0.996, 0.6426], ["Sc", 0.6062, 0.6551, 0.4944], ["O", 0.0028, 0.0444, 0.4553], ["Sc", 0.3221, 0.7647, 0.397], ["O", 0.0944, 0.1433, 0.8797], ["O", 0.0062, 0.47, 0.3791], ["O", 0.8063, 0.5607, 0.3567], ["O", 0.3312, 0.8806, 0.5722], ["O", 0.0911, 0.185, 0.5648], ["O", 0.8656, 0.9006, 0.3576], ["O", 0.1355, 0.3739, 0.4593], ["Sc", 0.6804, 0.8873, 0.3741], ["Sc", 0.7779, 0.1366, 0.7633], ["O", 0.4798, 0.6457, 0.7683], ["O", 0.0015, 0.2257, 0.3468], ["Sc", 0.5848, 0.4101, 0.5823], ["O", 0.5304, 0.3969, 0.3654], ["O", 0.3021, 0.3817, 0.3217], ["O", 0.0684, 0.3463, 0.6588], ["Sc", 0.7104, 0.3192, 0.6746], ["Sc", 0.9154, 0.168, 0.6172], ["Sc", 0.9849, 0.1921, 0.4918], ["Sc", 0.1112, 0.3304, 0.7493], ["O", 0.0994, 0.6686, 0.6461], ["O", 0.2715, 0.8266, 0.7472], ["Sc", 0.88, 0.6208, 0.5339], ["Sc", 0.0548, 0.0209, 0.7037], ["Sc", 0.239, 0.3477, 0.6208], ["O", 0.6175, 0.9328, 0.7402], ["O", 0.546, 0.3427, 0.495], ["O", 0.9261, 0.9928, 0.6343], ["Sc", 0.3002, 0.5488, 0.4789], ["O", 0.991, 0.6748, 0.8177], ["O", 0.8633, 0.2485, 0.4484], ["Sc", 0.3557, 0.2936, 0.4897], ["O", 0.4453, 0.4989, 0.4566], ["O", 0.3863, 0.5249, 0.6635], ["O", 0.5378, 0.6893, 0.8742], ["Sc", 0.2625, 0.8586, 0.6583], ["O", 0.6119, 0.5095, 0.7854], ["Sc", 0.1415, 0.8544, 0.7936], ["Sc", 0.9725, 0.5587, 0.3115], ["Sc", 0.1564, 0.4185, 0.3499], ["O", 0.2149, 0.2226, 0.6889], ["Sc", 0.2268, 0.01, 0.4382], ["O", 0.2487, 0.522, 0.5695], ["Sc", 0.3294, 0.6808, 0.7384], ["O", 0.6176, 0.7042, 0.3387], ["O", 0.3829, 0.3379, 0.5759], ["O", 0.2691, 0.3594, 0.8035], ["Sc", 0.6181, 0.9248, 0.5094], ["Sc", 0.9414, 0.0229, 0.8242], ["O", 0.1656, 0.0792, 0.3002], ["Sc", 0.0482, 0.0862, 0.3638], ["Sc", 0.9249, 0.6605, 0.6611], ["O", 0.7205, 0.8497, 0.4624], ["O", 0.1979, 0.6435, 0.4595], ["O", 0.7974, 0.0837, 0.5407], ["O", 0.0384, 0.597, 0.5373], ["O", 0.9929, 0.8079, 0.7229], ["O", 0.4868, 0.2542, 0.2658], ["Sc", 0.9087, 0.8474, 0.4418], ["Sc", 0.5366, 0.0696, 0.4002], ["O", 0.2567, 0.9882, 0.8613], ["O", 0.5182, 0.8778, 0.4154], ["O", 0.1527, 0.5299, 0.7577], ["Sc", 0.0773, 0.4998, 0.6047], ["O", 0.5713, 0.0775, 0.4951], ["O", 0.3912, 0.7737, 0.6615], ["O", 0.7315, 0.6862, 0.6933], ["Sc", 0.4599, 0.5286, 0.3635], ["Sc", 0.8283, 0.6705, 0.7764], ["Sc", 0.7525, 0.2466, 0.5221], ["Sc", 0.7634, 0.8029, 0.624], ["O", 0.3648, 0.0556, 0.3632], ["Sc", 0.3722, 0.1805, 0.6863], ["Sc", 0.6633, 0.3847, 0.3054], ["O", 0.5476, 0.3664, 0.6726], ["O", 0.8295, 0.3764, 0.2884], ["O", 0.4466, 0.0544, 0.6554], ["O", 0.456, 0.3312, 0.8659], ["Sc", 0.6419, 0.8278, 0.8069], ["O", 0.6901, 0.0622, 0.3506], ["O", 0.7657, 0.0204, 0.8343], ["O", 0.9864, 0.7421, 0.2821], ["O", 0.9437, 0.3085, 0.7896], ["O", 0.0725, 0.8877, 0.387], ["O", 0.3252, 0.5897, 0.385], ["O", 0.1326, 0.5243, 0.2795], ["O", 0.8505, 0.5049, 0.7213], ["O", 0.2545, 0.1946, 0.4132], ["O", 0.8124, 0.8186, 0.8124], ["Sc", 0.6811, 0.4374, 0.4292], ["O", 0.955, 0.109, 0.7454], ["O", 0.8168, 0.439, 0.4856], ["Sc", 0.1567, 0.9017, 0.3113], ["O", 0.6228, 0.8655, 0.6045], ["O", 0.9451, 0.3339, 0.5585], ["Sc", 0.4398, 0.0792, 0.5578], ["H", 0.2288, 0.6985, 0.2937], ["H", 0.4724, 0.1974, 0.2327], ["H", 0.6152, 0.5491, 0.2345], ["H", 0.1367, 0.4961, 0.2406], ["H", 0.0936, 0.2152, 0.9007], ["H", 0.7981, 0.463, 0.8818], ["H", 0.5707, 0.71, 0.9133], ["H", 0.3154, 0.9773, 0.8876]]}, "structure_after_r2scan": {"lattice_angstrom": [[11.46, 0.0, 0.0], [-5.73, 9.924, 0.0], [0.0, 0.0, 23.122]], "sites_fractional": [["Mo", 0.1181, 0.558, 0.0714], ["Se", 0.7847, 0.2241, 0.9991], ["Se", 0.7843, 0.2242, 0.1438], ["Mo", 0.2841, 0.8906, 0.0711], ["Se", 0.9517, 0.5583, 0.9995], ["Se", 0.9514, 0.5578, 0.1437], ["Mo", 0.1181, 0.0578, 0.0716], ["Se", 0.7853, 0.7247, 0.9995], ["Se", 0.7861, 0.7259, 0.1432], ["Mo", 0.2843, 0.3892, 0.0718], ["Se", 0.95, 0.0563, 0.9999], ["Se", 0.9512, 0.0574, 0.1439], ["Mo", 0.4509, 0.724, 0.0717], ["Se", 0.1175, 0.3901, 0.9999], ["Se", 0.1173, 0.3899, 0.143], ["Mo", 0.4511, 0.2248, 0.0709], ["Se", 0.1173, 0.891, 0.9994], ["Se", 0.1189, 0.8917, 0.1437], ["Mo", 0.6192, 0.5577, 0.0716], ["Se", 0.2841, 0.2235, 0.9993], ["Se", 0.285, 0.2237, 0.1438], ["Mo", 0.7846, 0.8911, 0.0717], ["Se", 0.4505, 0.5554, 0.0005], ["Se", 0.4515, 0.5569, 0.1436], ["Mo", 0.6185, 0.0584, 0.0715], ["Se", 0.2848, 0.7241, 0.9993], ["Se", 0.2844, 0.7246, 0.1434], ["Mo", 0.7854, 0.3906, 0.0713], ["Se", 0.4514, 0.0578, 0.9994], ["Se", 0.4509, 0.0578, 0.1428], ["Mo", 0.9521, 0.7249, 0.0717], ["Se", 0.6191, 0.3915, 0.9991], ["Se", 0.6187, 0.39, 0.1423], ["Mo", 0.9498, 0.2231, 0.0716], ["Se", 0.6182, 0.8916, 0.0002], ["Se", 0.6177, 0.8912, 0.1436], ["Sc", 0.3527, 0.2393, 0.3318], ["Sc", 0.2009, 0.7966, 0.5136], ["Sc", 0.0091, 0.475, 0.4658], ["O", 0.6736, 0.2596, 0.7536], ["O", 0.6702, 0.287, 0.3841], ["Sc", 0.9663, 0.5115, 0.787], ["O", 0.2424, 0.7854, 0.3182], ["O", 0.1168, 0.0418, 0.7877], ["O", 0.6841, 0.5611, 0.2575], ["O", 0.6261, 0.2652, 0.5865], ["O", 0.0649, 0.8647, 0.5001], ["Sc", 0.279, 0.2034, 0.8333], ["Sc", 0.8413, 0.2694, 0.3593], ["O", 0.3224, 0.9182, 0.451], ["Sc", 0.0876, 0.0106, 0.5707], ["Sc", 0.8055, 0.7208, 0.3121], ["Sc", 0.5489, 0.5583, 0.7082], ["Sc", 0.4412, 0.6907, 0.6028], ["Sc", 0.4543, 0.5173, 0.8348], ["O", 0.6231, 0.6386, 0.5768], ["O", 0.7991, 0.5227, 0.606], ["O", 0.407, 0.2124, 0.7691], ["O", 0.7659, 0.1783, 0.6666], ["O", 0.7871, 0.4398, 0.8446], ["Sc", 0.5793, 0.9895, 0.6649], ["Sc", 0.5927, 0.3447, 0.8075], ["O", 0.477, 0.7348, 0.515], ["O", 0.7771, 0.6601, 0.4667], ["O", 0.9199, 0.7965, 0.5912], ["O", 0.291, 0.1118, 0.5209], ["O", 0.1913, 0.0143, 0.6428], ["Sc", 0.6116, 0.6708, 0.4929], ["O", 0.0077, 0.0597, 0.4545], ["Sc", 0.3271, 0.7793, 0.3962], ["O", 0.0979, 0.1713, 0.8796], ["O", 0.0108, 0.4848, 0.3784], ["O", 0.8092, 0.5716, 0.355], ["O", 0.3387, 0.8973, 0.5724], ["O", 0.0959, 0.2017, 0.565], ["O", 0.8698, 0.9114, 0.3567], ["O", 0.1413, 0.3897, 0.459], ["Sc", 0.6855, 0.9008, 0.3741], ["Sc", 0.7823, 0.1578, 0.7631], ["O", 0.4867, 0.6657, 0.7682], ["O", 0.0062, 0.2399, 0.3468], ["Sc", 0.5893, 0.4292, 0.5818], ["O", 0.5336, 0.4091, 0.3642], ["O", 0.3048, 0.394, 0.3206], ["O", 0.0735, 0.3651, 0.6586], ["Sc", 0.716, 0.3401, 0.6741], ["Sc", 0.9203, 0.1857, 0.6172], ["Sc", 0.9903, 0.2076, 0.4914], ["Sc", 0.1162, 0.3515, 0.7486], ["O", 0.1046, 0.6892, 0.6451], ["O", 0.2745, 0.8468, 0.748], ["Sc", 0.8853, 0.6371, 0.5337], ["Sc", 0.0596, 0.0409, 0.7039], ["Sc", 0.244, 0.3662, 0.62], ["O", 0.621, 0.9521, 0.7411], ["O", 0.5536, 0.3645, 0.4945], ["O", 0.9308, 0.0104, 0.6346], ["Sc", 0.3059, 0.5648, 0.4786], ["O", 0.994, 0.6957, 0.8187], ["O", 0.869, 0.2646, 0.4483], ["Sc", 0.362, 0.3105, 0.4882], ["O", 0.4499, 0.5149, 0.4547], ["O", 0.3941, 0.5436, 0.6622], ["O", 0.5327, 0.7099, 0.8754], ["Sc", 0.2675, 0.8771, 0.6587], ["O", 0.6177, 0.5293, 0.7861], ["Sc", 0.1449, 0.8759, 0.7947], ["Sc", 0.9747, 0.5702, 0.3103], ["Sc", 0.1609, 0.4331, 0.3493], ["O", 0.2209, 0.2421, 0.6884], ["Sc", 0.2314, 0.024, 0.4382], ["O", 0.2525, 0.5411, 0.5694], ["Sc", 0.3361, 0.704, 0.7401], ["O", 0.6224, 0.7167, 0.3386], ["O", 0.3876, 0.3591, 0.5734], ["O", 0.2757, 0.3807, 0.8028], ["Sc", 0.6235, 0.9406, 0.5092], ["Sc", 0.9458, 0.0441, 0.8242], ["O", 0.1691, 0.0909, 0.299], ["Sc", 0.0518, 0.0986, 0.3628], ["Sc", 0.93, 0.6808, 0.6612], ["O", 0.727, 0.8664, 0.462], ["O", 0.2037, 0.6591, 0.4589], ["O", 0.8028, 0.1007, 0.5408], ["O", 0.0436, 0.6136, 0.5366], ["O", 0.9989, 0.8289, 0.7236], ["O", 0.4893, 0.256, 0.2654], ["Sc", 0.9146, 0.862, 0.441], ["Sc", 0.5407, 0.0829, 0.4007], ["O", 0.2602, 0.0112, 0.8628], ["O", 0.5232, 0.8911, 0.4154], ["O", 0.1588, 0.5509, 0.7572], ["Sc", 0.0805, 0.5174, 0.6049], ["O", 0.5772, 0.0939, 0.4948], ["O", 0.3963, 0.7928, 0.6628], ["O", 0.7375, 0.7039, 0.6923], ["Sc", 0.4627, 0.5411, 0.3622], ["Sc", 0.8326, 0.6914, 0.7765], ["Sc", 0.758, 0.2636, 0.5222], ["Sc", 0.7678, 0.8202, 0.6228], ["O", 0.3686, 0.0687, 0.3627], ["Sc", 0.3782, 0.1991, 0.6872], ["Sc", 0.6653, 0.3931, 0.3047], ["O", 0.5518, 0.3848, 0.6721], ["O", 0.8326, 0.3872, 0.2874], ["O", 0.452, 0.0732, 0.6556], ["O", 0.4602, 0.3537, 0.867], ["Sc", 0.6456, 0.85, 0.8085], ["O", 0.6951, 0.0759, 0.3513], ["O", 0.7708, 0.0426, 0.8348], ["O", 0.9881, 0.7534, 0.2814], ["O", 0.9484, 0.3299, 0.7888], ["O", 0.0777, 0.9029, 0.3864], ["O", 0.3293, 0.6043, 0.3837], ["O", 0.1358, 0.537, 0.278], ["O", 0.8566, 0.5266, 0.7214], ["O", 0.2584, 0.2076, 0.412], ["O", 0.8151, 0.8397, 0.8118], ["Sc", 0.688, 0.4534, 0.428], ["O", 0.9593, 0.1296, 0.7453], ["O", 0.8222, 0.4546, 0.4852], ["Sc", 0.1593, 0.9136, 0.3107], ["O", 0.6266, 0.8831, 0.6044], ["O", 0.951, 0.351, 0.558], ["Sc", 0.4456, 0.0961, 0.5578], ["H", 0.2311, 0.7118, 0.2927], ["H", 0.4745, 0.1792, 0.2429], ["H", 0.6081, 0.552, 0.236], ["H", 0.1379, 0.5034, 0.24], ["H", 0.0978, 0.2489, 0.8954], ["H", 0.8087, 0.4954, 0.8786], ["H", 0.5569, 0.7325, 0.9154], ["H", 0.3263, 0.005, 0.8862]]}, "definitions": "The barrier for holes is the channel's valence edge less the insulator's, and that for electrons is the insulator's conduction edge less the channel's. By our own rule, the glass's valence edge passes over one filled level for every 20 anions, which in oxides usually puts it 0.2 to 0.7 eV under the highest, and with nitrogen can put it further. Its conduction edge passes over up to as many empty levels that are spread over fewer than ten atoms.", "run_times": ["r²SCAN and HSE06 on the channel in our DFT code, 2 runs (3 to 12 atoms): 10 to 58 s each on 16 vCPUs (AMD EPYC).", "melt, quench and vibrations of the glass with PET-MAD, 6 runs (105 atoms): 959 to 2,937 s each on 4 vCPUs (AMD EPYC, Intel Xeon).", "r²SCAN relaxation of the glass in our DFT code, 6 runs (105 atoms): 75 to 466 s each on 16 vCPUs (AMD EPYC, Intel Xeon).", "levels of the glass in our DFT code, once with HSE06 and twice with dielectric-dependent PBE0, 6 runs (105 atoms): 253 to 497 s each on 16 vCPUs (AMD EPYC).", "melt and quench of the film with PET-MAD, 16 runs (137 atoms): 1,564 to 3,142 s each on 4 vCPUs (AMD EPYC).", "relaxation of the sheet on the film with PET-MAD and D3, 16 runs (173 atoms): 269 to 439 s each on 4 vCPUs (AMD EPYC, Intel Xeon).", "r²SCAN+rVV10 relaxation of the stack in our DFT code, 16 runs (173 atoms): 77 to 180 s each on 16 vCPUs (AMD EPYC, Intel Xeon)."]}